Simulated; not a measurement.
{"property": "formation energy and charge levels of a defect in a 2D semiconductor or insulator", "host": "monolayer PdSe₂ (pentagonal)", "formula": "PdSe2", "defect": "an adatom of Pt", "symbol": "Pt_ad", "series": ["Adatoms on monolayer PdSe₂, with what is put in changing", "Monolayers with Pt as an adatom, with the host changing"], "method": "Plane-wave PAW DFT in our DFT code, on a free-standing monolayer that repeats only in its plane, with no symmetry and no vibrations. r²SCAN+rVV10 made 133 rough relaxations in a cell of 48 sites at one k-point, from different sites, remade bonds, random moves and net spins, and from the lowest neutral shapes among 120 relaxations in the learned potential PET-MAD and in another. r²SCAN+rVV10 relaxed the lowest few at each charge in the main cell of 72 sites at Γ, and HSE06, which has no dispersion here, relaxed the lowest few of those, and each charge's shape at the next. r²SCAN+rVV10 also tried HSE06's lowest. rev-vdW-DF2 relaxed only r²SCAN+rVV10's lowest, or failing that HSE06's. Each of these three functionals has its own lattice, which is held. Forces were brought under 0.025 eV/Å. The charges from −2 to +2 were tried. The screened hybrid is a single point on HSE06's structure. It is r²SCAN with a share of exact exchange that follows the sheet's calculated screening, from 7% at short range to 100% at long range. Spin–orbit coupling is only in the values that name it, which are single points with any moment along the normal. Each listed charge's lowest state in the main cell was tested by our DFT code's search for lower electronic states. A charged cell is corrected to a lone defect by our own form of the dielectric-slab correction (after Komsa and others, Phys. Rev. X 4, 031044), with r²SCAN+rVV10's static polarisabilities and the far atoms' potentials.", "lab_check_and_known_error": "This kind missed its lab check for levels, sites and ionisation energies, and passed it for the type of doping. The levels were measured by tunnelling in Mo and W dichalcogenides on substrates, while these sheets are free, and are themselves uncertain by 0.1 to 0.35 eV. With spin–orbit shifts added, HSE06's one-electron levels missed 21 measured depths by 0.30 eV on average (14% of the gap, against a mark of 10%), mostly by being shallower, and ordered 87% of clearly different pairs rightly. Its charge transition levels missed 12 by 0.29 eV (15%), the screened hybrid's by 0.27 (14%), and both ordered only 55% rightly. HSE06 had the measured type of doping in 24 of 26 cases, and the site, shape or spin in 10 of 14, some of them measured on thicker crystals, and two hosts' ionisation energies missed by 3% on average. Before doubtful measurements were set aside those were 25 of 29, 10 of 15 and, for three hosts, 6%. No formation energy was checked against a measurement. In r²SCAN+rVV10, and mostly in Mo and W dichalcogenides, a cell about twice as large moved formation energies and levels by 0.02 eV on average (under 1% of the mean energy or gap), though a shallow carrier's can move by 0.2. In that functional VASP repeated 49 formation energies to 0.02 eV on average (0.7% of their mean size), and 99 levels to under 0.01 eV (0.3% of the gap). In 59 cases from across this kind, a search with three times the starts found an HSE06 state that was over 0.1 eV lower (4% of a typical gap) at 10 of 195 charges, by up to 0.85 eV, though at none in a Mo or W dichalcogenide.", "definitions": "A defect counts as named while its guests stay near their sites and no other atom leaves its own by most of a bond. Other defects of the same atoms, such as swaps, weren't searched in full. Charge transition levels are thermodynamic, between the lowest shapes and spins found at each charge, and include the weakly screened energy of charging a sheet in vacuum. Of the band gaps, only the screened hybrid's and G₀W₀'s have that energy too, so a level just beyond another method's edge (a negative depth) can be inside a free sheet's gap. The screened hybrid's depths can be a few tenths of an eV too large, as its gap is mostly wider than G₀W₀'s and lacks spin–orbit coupling. A substrate or a dielectric would narrow the gap, and make donors and acceptors shallower. A carrier spreads over the cell if its mean weight on the outer half of the atoms is over 60% of that on all. A charge that is only such a carrier isn't counted, and a method that doesn't hold a charge has no value for its levels. A defect that is positive at mid-gap acts as a donor, and one that is negative as an acceptor, while a neutral one may still be a deep trap. There two charges are given where a level lies within 0.1 eV, and a neutral defect's spread carrier counts as given up. The screening length is 2π times the in-plane polarisability. One-electron levels are Kohn–Sham eigenvalues above that method's valence band, aligned by the far atoms with no charge correction. They're among the ten bands on either side of the last filled one, less those that spread over the cell. Without spin or spin–orbit coupling each holds two electrons. HSE06's solid reservoirs have r²SCAN+rVV10's cells, which are scaled to its own minimum unless they hold layers, chains or molecules. In a limit that is rich in one of the host's elements, the monolayer sets the other's, and no further compound is considered. A method in which the monolayer is unstable against its elements has no such limits. Heights count from the bent sheet, and nearest atoms are in Å from the defect's middle, with z along the normal. Moments are Hirshfeld's. A small v is a vacancy.", "notes": ["HSE06 suits metals poorly, so its formation energies that rest on metallic Pd are less sure, though the levels don't rest on that. In HSE06, r²SCAN+rVV10 and rev-vdW-DF2 that metal has a cohesion of about 3.0, 4.4 and 4.0 eV an atom.", "HSE06 suits metals poorly, so its formation energies that rest on metallic Pt are less sure, though the levels don't rest on that. In HSE06, r²SCAN+rVV10 and rev-vdW-DF2 that metal has a cohesion of about 4.9, 6.1 and 5.9 eV an atom.", "In HSE06 and r²SCAN+rVV10 neutral Pt_ad is metastable, since the same atoms are lower as another defect, which is described at the end. No barrier between them was calculated, and no other neutral value is of that form.", "Pt_ad(-1) is counted, in r²SCAN+rVV10 and the runs that start from it, with another shape. There: One Se lies 1.15 Å outwards and 0.56 Å sideways from a site of Se, with 1 Pt at 2.35 Å and 2 Pd at 2.55 Å. From it, that site's other neighbours are 1 Se at 4.69 Å. One Pt lies 0.63 Å inwards and 0.75 Å sideways from a site of Se, with 3 Se at 2.35, 2.37 and 2.53 Å and 3 Pd at 2.81 and 2.84 (×2) Å. The sheet bends by 0.7 Å across the cell.", "Pt_ad(-1) bends or strains the whole cell, so its energy depends on the cell's size.", "Pt_ad(-2) bends or strains the whole cell, so its energy depends on the cell's size.", "In HSE06 the level to the charge +2 lies well inside the valence band, and isn't listed.", "In HSE06 the charge +1 is stable over less than 0.15 eV, which is within the method's error."], "host_values": {"lattice_constants_Å": {"HSE06": [5.681, 5.846], "r²SCAN+rVV10": [5.642, 5.846], "rev-vdW-DF2": [5.678, 5.882]}, "bonds_in_HSE06_Å": {"Se–Se": [2.37], "Pd–Se": [2.43, 2.44]}, "band_gap_eV": {"HSE06": 2.21, "screened hybrid": 2.8, "r²SCAN+rVV10": 1.61, "rev-vdW-DF2": 1.39, "r²SCAN+rVV10 with spin–orbit coupling": 1.6, "G₀W₀ from r²SCAN, on HSE06's structure": 2.54}, "valence_band_from_the_vacuum_eV": {"HSE06": -5.97, "screened hybrid": -6.3, "r²SCAN+rVV10": -5.61, "rev-vdW-DF2": -5.6, "r²SCAN+rVV10 with spin–orbit coupling": -5.61}, "static_screening_length_in_r²SCAN+rVV10_Å": 28.5, "formation_energy_eV_per_formula_unit": {"HSE06": -1.3, "r²SCAN+rVV10": -0.51, "rev-vdW-DF2": -0.38}}, "states": [{"charge": 1, "method": "HSE06", "net_spin_μB": 1, "structure": "One Se lies 0.91 Å outwards and 0.57 Å sideways from a site of Se, with 1 Pt at 2.31 Å and 2 Pd at 2.48 and 2.51 Å. One Se lies 0.91 Å outwards and 0.57 Å sideways from a site of Se, with 1 Pt at 2.31 Å and 2 Pd at 2.48 and 2.51 Å. One Pt lies 0.74 Å inwards and 0.93 Å sideways from a site of Se, with 4 Se at 2.31 (×2) and 3.06 (×2) Å and 4 Pd at 2.81 (×2) and 2.91 (×2) Å. Those two sites are 2.37 Å apart. The sheet bends by 0.4 Å across the cell.", "largest_moments_μB": ["Pt 0.34", "Se 0.16", "Se 0.16", "Pd 0.06", "Pd 0.06", "Pd 0.06", "Pd 0.06"], "Bader_charges_e": ["Se -0.05", "Se -0.05", "Pt +0.01"], "charge_correction_eV": 0.67, "nearest_atoms": ["Se 1.08 -1.02 1.77", "Se -1.08 1.02 -1.77", "Pt 0.00 0.00 0.00", "Pd 0.13 -2.88 0.43", "Pd -0.13 2.88 -0.43", "Pd -2.80 0.07 -0.22", "Pd 2.80 -0.07 0.22", "Se -2.34 3.72 -1.08", "Se 2.34 -3.72 1.08", "Se 2.04 2.20 0.60", "Se -2.04 -2.20 -0.60", "Se 3.44 -2.32 -0.47", "Se -3.44 2.32 0.47"]}, {"charge": 0, "method": "HSE06", "net_spin_μB": 0, "structure": "One Se lies 0.89 Å outwards and 0.51 Å sideways from a site of Se, with 1 Pt at 2.34 Å and 2 Pd at 2.45 and 2.48 Å. One Se lies 0.92 Å outwards and 0.54 Å sideways from a site of Se, with 1 Pt at 2.33 Å and 2 Pd at 2.45 and 2.49 Å. One Pt lies 0.73 Å inwards and 0.90 Å sideways from a site of Se, with 4 Se at 2.33 (×2), 2.81 and 2.95 Å and 4 Pd at 2.84 (×2), 3.01 and 3.10 Å. Those two sites are 2.37 Å apart. The sheet bends by 0.7 Å across the cell.", "Bader_charges_e": ["Se -0.14", "Se -0.13", "Pt -0.01"], "nearest_atoms": ["Se 1.02 -1.03 1.82", "Se -1.04 1.00 -1.85", "Pt 0.02 0.03 -0.02", "Pd -2.81 0.08 -0.37", "Pd 2.83 -0.15 0.36", "Pd 0.19 -3.00 0.62", "Pd -0.21 2.97 -0.64", "Se 1.85 2.08 0.56", "Se -1.88 -2.16 -0.56", "Se -2.39 3.77 -1.32", "Se 2.36 -3.82 1.31", "Se -3.45 2.33 0.25", "Se 3.45 -2.40 -0.26"], "next_states_found": [{"higher_by_eV": {"HSE06": 0.04}, "net_spin_μB": 0, "structure": "One Se lies 0.92 Å outwards and 0.67 Å sideways from a site of Se, with 1 Pt at 2.30 Å and 2 Pd at 2.43 and 2.48 Å. From it, that site's other neighbours are 1 Se at 3.74 Å. One Pt lies 0.05 Å beyond the sheet's outer plane of atoms, in a hollow, with 3 Se at 2.30, 2.32 and 2.37 Å and 2 Pd at 2.62 and 2.69 Å. The sheet bends by 0.9 Å across the cell."}, {"higher_by_eV": {"HSE06": 0.06}, "net_spin_μB": 0, "structure": "One Se lies 1.36 Å outwards and 0.92 Å sideways from a site of Se, with 1 Pt at 2.25 Å and 1 Pd at 2.41 Å. From it, that site's other neighbours are 1 Se at 3.78 Å and 1 Pd at 3.81 Å. One Pt lies 0.38 Å outwards and 1.20 Å sideways from a site of Se, with 3 Se at 2.25, 2.31 and 2.55 Å and 2 Pd at 2.63 and 2.84 Å. The sheet bends by 0.4 Å across the cell."}]}, {"charge": -1, "method": "HSE06", "net_spin_μB": 1, "structure": "One Pt lies 0.09 Å from the sheet's middle plane, in a hollow, with 3 Se at 2.36 and 2.40 (×2) Å and 2 Pd at 2.58 and 2.72 Å. Of the host's atoms, these have drawn apart: Pd–Se from 2.44 to 3.80 Å and Se–Se from 2.37 to 3.86 Å. The sheet bends by 1.0 Å across the cell.", "largest_moments_μB": ["Pt 0.37", "Se 0.25", "Se 0.09", "Pd 0.09", "Se 0.06", "Pd 0.05"], "Bader_charges_e": ["Pt -0.06"], "charge_correction_eV": 0.69, "nearest_atoms": ["Pt 0.00 0.00 0.33", "Se -1.70 0.29 1.94", "Se 1.58 -1.16 -1.03", "Se -0.04 1.88 -1.17", "Pd -1.23 -2.01 1.39", "Pd 2.28 1.17 -0.60", "Se 2.82 -2.32 0.65"], "next_states_found": [{"higher_by_eV": {"HSE06": 0.04}, "net_spin_μB": 1, "structure": "One Se lies 0.87 Å outwards and 0.47 Å sideways from a site of Se, with 1 Pt at 2.36 Å and 2 Pd at 2.46 and 2.51 Å. One Se lies 0.98 Å outwards and 0.55 Å sideways from a site of Se, with 1 Pt at 2.34 Å and 2 Pd at 2.52 Å. One Pt lies 0.78 Å inwards and 0.80 Å sideways from a site of Se, with 3 Se at 2.34, 2.36 and 2.57 Å and 4 Pd at 2.87 (×2), 2.89 and 3.27 Å. Those two sites are 2.37 Å apart. The sheet bends by 0.7 Å across the cell."}]}, {"charge": -2, "method": "HSE06", "net_spin_μB": 0, "structure": "One Pt lies 0.20 Å from the sheet's middle plane, in a hollow, with 3 Se at 2.35, 2.39 and 2.43 Å and 2 Pd at 2.59 and 2.88 Å. Of the host's atoms, these have drawn apart: Pd–Se from 2.44 to 4.00 Å and Se–Se from 2.37 to 3.92 Å. The sheet bends by 1.2 Å across the cell.", "Bader_charges_e": ["Pt -0.11"], "charge_correction_eV": 2.78, "nearest_atoms": ["Pt 0.00 0.00 -0.05", "Se -1.42 0.48 1.76", "Se 1.73 -0.98 -1.37", "Se 0.23 1.95 -1.48", "Pd -1.01 -1.90 1.39", "Pd 2.48 1.28 -0.75", "Se 2.90 -2.19 0.36", "Pd -3.46 1.08 0.60", "Se -0.15 -3.75 0.11"], "next_states_found": [{"higher_by_eV": {"HSE06": 0.26}, "net_spin_μB": 0, "structure": "One Se lies 1.58 Å outwards and 0.77 Å sideways from a site of Se, with 1 Pt at 2.36 Å and 1 Pd at 2.44 Å. From it, that site's other neighbours are 1 Pd at 3.36 Å and 1 Se at 4.76 Å. One Pt lies 0.15 Å inwards and 0.61 Å sideways from a site of Se, with 4 Se at 2.36, 2.42, 2.56 and 2.92 Å and 3 Pd at 2.62, 2.92 and 3.16 Å. The sheet bends by 0.7 Å across the cell."}, {"higher_by_eV": {"HSE06": 0.63}, "net_spin_μB": 2, "structure": "One Se lies 1.27 Å outwards and 0.51 Å sideways from a site of Se, with 1 Pt at 2.35 Å and 2 Pd at 2.52 and 2.68 Å. From it, that site's other neighbours are 1 Se at 4.70 Å. One Pt lies 0.50 Å inwards and 0.74 Å sideways from a site of Se, with 3 Se at 2.35, 2.38 and 2.50 Å and 3 Pd at 2.76, 2.85 and 2.91 Å. The sheet bends by 1.0 Å across the cell."}]}], "lowest_neutral_shapes_of_the_search": [{"method": "r²SCAN+rVV10, roughly, in the small cell", "above_the_lowest_eV": 0.0, "net_spin_μB": 0, "structure": "One Se lies 1.10 Å outwards and 0.59 Å sideways from a site of Se, with 1 Pt at 2.33 Å and 2 Pd at 2.49 and 2.52 Å. From it, that site's other neighbours are 1 Se at 4.67 Å. One Pt lies 0.56 Å inwards and 0.82 Å sideways from a site of Se, with 3 Se at 2.33, 2.36 and 2.65 Å and 4 Pd at 2.79 (×2), 2.92 and 3.28 Å. The sheet bends by 0.6 Å across the cell."}, {"method": "r²SCAN+rVV10, roughly, in the small cell", "above_the_lowest_eV": 0.04, "net_spin_μB": 0, "structure": "One Se lies 1.34 Å outwards and 0.99 Å sideways from a site of Se, with 1 Pt at 2.26 Å and 1 Pd at 2.41 Å. From it, that site's other neighbours are 1 Se at 3.82 Å and 1 Pd at 3.87 Å. One Pt lies 0.30 Å outwards and 1.17 Å sideways from a site of Se, with 3 Se at 2.26, 2.32 and 2.53 Å and 2 Pd at 2.62 and 2.82 Å. The sheet bends by 0.2 Å across the cell."}, {"method": "r²SCAN+rVV10, roughly, in the small cell", "above_the_lowest_eV": 0.05, "net_spin_μB": 2, "structure": "One Se lies 0.96 Å outwards and 0.52 Å sideways from a site of Se, with 1 Pt at 2.34 Å and 2 Pd at 2.53 and 2.57 Å. One Se lies 0.99 Å outwards and 0.55 Å sideways from a site of Se, with 1 Pt at 2.34 Å and 2 Pd at 2.54 and 2.57 Å. One Pt lies 0.74 Å inwards and 0.91 Å sideways from a site of Se, with 4 Se at 2.34 (×2) and 3.00 (×2) Å and 4 Pd at 2.79 (×2), 2.93 and 2.96 Å. Those two sites are 2.39 Å apart. The sheet bends by 0.4 Å across the cell."}, {"method": "r²SCAN+rVV10, roughly, in the small cell", "above_the_lowest_eV": 0.13, "net_spin_μB": 0, "structure": "One Se lies 0.86 Å outwards and 0.72 Å sideways from a site of Se, with 1 Pt at 2.37 Å and 2 Pd at 2.43 Å. From it, that site's other neighbours are 1 Se at 3.46 Å. One Se lies 0.90 Å outwards and 0.85 Å sideways from a site of Se, with 1 Pt at 2.32 Å, 1 Se at 2.43 Å and 1 Pd at 2.70 Å. From it, that site's other neighbours are 1 Pd at 3.74 Å. One Pt lies 0.46 Å beyond the sheet's outer plane of atoms, in a hollow, with 3 Se at 2.32 (×2) and 2.37 Å and 2 Pd at 2.63 and 2.69 Å. Those two sites are 3.33 Å apart, in one plane of atoms. The sheet bends by 0.6 Å across the cell."}], "the_same_neutral_atoms_as_another_defect": {"lower_by_eV": {"HSE06": 0.4, "r²SCAN+rVV10": 0.26}, "method": "HSE06", "net_spin_μB": 0, "structure": "One Se lies 2.52 Å inwards and 0.85 Å sideways from a site of Se, with 1 Pt at 2.29 Å and 2 Pd at 2.41 and 2.46 Å. One Se lies 1.01 Å outwards and 1.09 Å sideways from a site of Se, with 1 Pt at 2.30 Å and 2 Pd at 2.43 and 2.48 Å. One Pt lies 0.41 Å outwards and 1.34 Å sideways from a site of Se, with 3 Se at 2.29 (×2) and 2.32 Å and 2 Pd at 2.67 Å. Those two sites are 2.37 Å apart. The sheet bends by 1.1 Å across the cell."}, "run_times": ["r²SCAN+rVV10 single point in our DFT code (48 atoms): 26 s on 4 vCPUs (AMD EPYC).", "r²SCAN+rVV10 rough relaxations of the search, up to eight in turn, in our DFT code, 24 runs (49 atoms): 82 to 3,275 s each on 4 vCPUs (AMD EPYC 9755).", "relaxations with a learned potential, and not DFT (49 atoms): 4 s on one shared H100.", "relaxations with the learned potential PET-MAD, and not DFT (49 atoms): 119 s on 16 vCPUs (AMD EPYC).", "r²SCAN+rVV10 single point in our DFT code, 7 runs (72 to 73 atoms): 35 to 207 s each on 16 vCPUs (AMD EPYC, AMD EPYC 9755, Intel Xeon 6975P-C).", "r²SCAN+rVV10 relaxation in our DFT code, 17 runs (73 atoms): 125 to 448 s each on 16 vCPUs (AMD EPYC 9755, Intel Xeon 6975P-C).", "HSE06 single point in our DFT code (72 atoms): 16 s on one H200.", "HSE06 relaxation in our DFT code, 19 runs (73 atoms): 12 to 35 s each on one H100.", "r²SCAN+rVV10 search for a lower electronic state in our DFT code, 9 runs (73 atoms): 352 to 1,044 s each on 16 vCPUs (AMD EPYC 9755, Intel Xeon 6975P-C, Intel Xeon Platinum 8488C).", "HSE06 search for a lower electronic state in our DFT code, 8 runs (73 atoms): 28 to 52 s each on one H100.", "screened hybrid single point in our DFT code (72 atoms): 30 s on one H200.", "screened hybrid single point with a search for a lower electronic state in our DFT code, 5 runs (73 atoms): 57 to 126 s each on one H100.", "rev-vdW-DF2 single point in our DFT code (72 atoms): 23 s on 16 vCPUs (AMD EPYC).", "rev-vdW-DF2 relaxation with a search for a lower electronic state in our DFT code, 5 runs (73 atoms): 70 to 229 s each on 16 vCPUs (AMD EPYC 9755, Intel Xeon 6975P-C).", "r²SCAN+rVV10 spin–orbit single point in our DFT code (72 atoms): 17 s on one H100.", "r²SCAN+rVV10 spin–orbit single point with a search for a lower electronic state in our DFT code, 5 runs (73 atoms): 21 to 40 s each on one H100."]}